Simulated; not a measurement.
{"formula": "RhAsS4", "space_group": "C2/m", "property": "electric field gradients and quadrupole couplings", "method": {"name": "r²SCAN+rVV10", "program": "dft", "known_error": "In our tests on 74 crystals, 83 quadrupole couplings of various elements lay typically 10% from the measured ones, and within 25% four times in five, though small ones can be far off."}, "notes": ["The gradients are for atoms at rest. Vzz is the tensor's principal value of largest size. A coupling is the size of eQVzz/h, for the isotope's tabulated quadrupole moment Q (Stone, IAEA, INDC(NDS)-0833, 2021). A site's number counts its element's sites in the structure's order."], "caution": "The crystal's structure or ground state is in some doubt; see the notes after the results.", "values": {"sites": {"Rh": {"Vzz_1e21_V_per_m2": 3.82, "asymmetry": 0.27}, "As": {"Vzz_1e21_V_per_m2": -6.53, "asymmetry": 0.3, "Vzz_axis": "at 22° to its shortest bond (to S)", "isotope": "75As", "quadrupole_coupling_size_MHz": 49.1, "highest_NQR_line_MHz": 24.9}, "S1": {"Vzz_1e21_V_per_m2": -7.35, "asymmetry": 0.53, "isotope": "33S", "quadrupole_coupling_size_MHz": 12.3, "highest_NQR_line_MHz": 6.45}, "S2": {"Vzz_1e21_V_per_m2": 11.2, "asymmetry": 0.47, "isotope": "33S", "quadrupole_coupling_size_MHz": 18.9, "highest_NQR_line_MHz": 9.76}}}, "structure": {"cell": {"a": 11.472, "b": 3.446, "c": 5.951, "beta": 101.15}, "sites": [["Rh", "2a", 0, 0, 0], ["As", "2d", 0, 0.5, 0.5], ["S", "4i", 0.1193, 0, 0.3686], ["S", "4i", 0.3878, 0, 0.1262]], "relaxed_in": "r²SCAN+rVV10", "starting_structure": "a calculated one from the Alexandria database"}, "ground_state": {"method": "r²SCAN+rVV10", "program": "dft", "energy_above_hull_meV_per_atom": 28, "magnetic_order": "none"}, "notes_on_the_results": {"notes": ["By Löwdin's projections, As's p orbital along the axis of Vzz holds 0.93 electrons, and the two across it 0.90 each on average. These counts move charge from anions to cations, so they compare only between sites with like neighbours, and to about 0.03 electron. In our tests an imbalance of under 0.2 electron followed the gradient poorly.", "The remaining notes are on the crystal's structure and ground state.", "At its size, the gap in r²SCAN+rVV10 is typically 20 to 40% too narrow, by our tests, and can be under half the real one."]}, "run_times": {"this_property": ["r²SCAN+rVV10 single point with electric field gradients (6 atoms, 384 k-points): 17 s on 4 vCPUs (AMD EPYC).", "r²SCAN+rVV10 single point (6 atoms, 384 k-points): 18 s on 4 vCPUs (AMD EPYC).", "Together these used 2.3 vCPU-minutes."]}}